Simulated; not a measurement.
{"formula": "RbCeMnTe3", "space_group": "Cmcm", "property": "effective masses", "method": {"name": "r²SCAN+rVV10 without spin–orbit coupling or phonons, as the bare bands' conductivity masses, averaged over each edge's carriers at 300 K", "program": "The DFT code and BoltzTraP2 26.3.1"}, "notes": ["A carrier's mass is the harmonic mean over directions.", "The distance to the next band is the least at one k-point, among the states within 0.1 eV of the edge.", "The masses are averaged over magnetic domains.", "Spin–orbit coupling on its heavy atoms can change the masses markedly.", "The moments are held in their order, which a real crystal may have lost at 300 K. Another order, even of nearly the same energy, can halve or double a heavy mass.", "Values are capped at 50 mₑ. A heavier mass is only rough, and the interpolation's noise can make it far too light.", "The remaining notes are on the crystal's structure and ground state.", "r²SCAN leaves the 4f electron of trivalent Ce at the Fermi level, which can make an insulator a metal. A partly filled 4f shell has several states in r²SCAN, and a calculation can end in one that is up to 0.1 eV per atom above the lowest.", "r²SCAN+rVV10 can choose the wrong magnetic order, or give one to a crystal that really has none."], "caution": "Some of these results are doubtful; see the notes after them.", "structure": {"cell": {"a": 4.562, "b": 15.774, "c": 12.108}, "sites": [["Rb", "4c", 0, 0.2546, 0.25], ["Ce", "4a", 0, 0, 0], ["Mn", "4c", 0, 0.5381, 0.25], ["Te", "4c", 0, 0.9362, 0.25], ["Te", "8f", 0, 0.3672, 0.5642]], "relaxed_in": "r²SCAN+rVV10", "starting_structure": "a calculated one from the Open Quantum Materials Database"}, "values": {"electron_mass_mₑ": 29, "electron_masses_by_direction_mₑ": {"along c": 12, "along a": "over 50", "along b": "over 50"}, "electron_density_of_states_mass_mₑ": 18, "effective_density_of_conduction_states_at_300_K_per_cm3": 1.9e+21, "distance_to_the_next_conduction_band_of_its_spin_eV": 0.0, "hole_mass_mₑ": "over 50", "hole_masses_by_direction_mₑ": {"along c": "over 50", "along a": "over 50", "along b": "over 50"}, "hole_density_of_states_mass_mₑ": 27, "effective_density_of_valence_states_at_300_K_per_cm3": 3.6e+21, "distance_to_the_next_valence_band_of_its_spin_eV": 0.0}, "ground_state": {"method": "r²SCAN+rVV10", "program": "dft", "energy_above_hull_meV_per_atom": 5, "magnetic_order": "antiferromagnetic"}, "notes_on_the_results": {"notes": ["Electrons: 11.8 mₑ along c, 87 along a and 110 along b, with a harmonic mean of 28.5. Their density-of-states mass, with all bands and valleys, is 18.2 mₑ. At the edge's own wavevector, the next band of its spin lies 0.04 eV higher. Among the states within 0.1 eV of the edge, that vertical distance falls to zero.", "Holes: 980 mₑ along c, 1900 along a and 2300 along b, with a harmonic mean of 1500. Their density-of-states mass, with all bands and valleys, is 27.4 mₑ. At the edge's own wavevector, the next band of its spin lies 0.01 eV lower. Among the states within 0.1 eV of the edge, that vertical distance falls to zero.", "HSE06 puts a band edge in another valley, so the masses may differ from these.", "The gap of these bands, 0.98 eV, is well under HSE06's, 2.35, but HSE06 can overstate the gaps of such compounds, so either may be the nearer.", "The conduction band may be cerium's 4f, which r²SCAN misplaces.", "The magnetic cell is twice as large as the crystal's primitive cell. That folds the bands, so the next band can be the same one, brought from another wavevector.", "The remaining notes are on the crystal's structure and ground state.", "Beside the open 4f shell of trivalent Ce, the gap in r²SCAN+rVV10 usually opens at the 4f levels, and one of this size was typically a third of HSE06's in our tests."], "on_the_method": {"known_error": "We have no test on magnets or on bands as narrow as its electrons' and holes', whose masses depend strongly on the functional, and whose real carriers often hop as small polarons."}}, "run_times": {"this_property": ["r²SCAN+rVV10 single point with band energies, 6 runs (24 atoms, 48 k-points, spin-polarised): from 8.6 min (bands at 2 k-points) to 38 min (bands at 320 k-points) on 16 vCPUs, summing to 1.7 h.", "BoltzTraP2, band interpolation and Boltzmann transport (24 atoms, 28 bands, 225 irreducible k-points): 5 s on 4 vCPUs (AMD EPYC).", "Together these used 28 vCPU-hours."]}}